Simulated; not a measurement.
{"formula": "LiTlHPO3", "space_group": "C2", "property": "large polarons", "method": {"name": "r²SCAN+rVV10, by Fröhlich's model and Feynman's solution of it, from the band masses, the Born charges and the vibrations at Γ, with the response to a field in r²SCAN", "program": "dft", "known_error": "In our tests on six simple semiconductors and halides, the electrons' coupling lay within 20% of the value that follows from measurements in five (listed by Devreese, arXiv:cond-mat/0004497) and was half of it in CuCl (whose measured phonon we took from memory), and holes, edges of d or f bands and compounds of Pb, Bi or Po weren't tested."}, "notes": ["Spin–orbit coupling is left out. Where an edge is made of the levels of Tl, other than s levels, it can change that carrier's mass severalfold, and the other values change with the mass.", "Masses are in electron masses, at the polar phonons' energy from each band edge, and α is the Fröhlich coupling. The model leaves out short-range forces, which can trap a carrier whatever its α.", "Here k is in the reciprocal vectors of the cell that is given.", "The remaining notes are on the crystal's structure and ground state.", "The gap in r²SCAN+rVV10 is typically 20 to 30% too narrow, by our tests.", "With spin–orbit coupling a gap in r²SCAN+rVV10 is usually too narrow, so it needn't be nearer the real one than the gap without."], "structure": {"cell": {"a": 14.194, "b": 5.006, "c": 5.317, "beta": 90.73}, "sites": [["Li", "4c", 0.2483, 0, 0.1843], ["Tl", "4c", 0.0891, 0.0319, 0.7497], ["H", "4c", 0.0568, 0.6013, 0.2177], ["P", "4c", 0.1429, 0.4919, 0.3083], ["O", "4c", 0.1362, 0.1904, 0.268], ["O", "4c", 0.1494, 0.5633, 0.5871], ["O", "4c", 0.2202, 0.6218, 0.1512]], "relaxed_in": "r²SCAN+rVV10", "starting_structure": "a measured one from the Crystallography Open Database"}, "values": {"electron_frohlich_coupling": null, "electron_polaron_binding_meV": null, "electron_polaron_mass_m_e": null, "hole_frohlich_coupling": null, "hole_polaron_binding_meV": null, "hole_polaron_mass_m_e": null, "mean_longitudinal_polar_phonon_meV": 33}, "ground_state": {"method": "r²SCAN+rVV10", "program": "dft", "energy_above_hull_meV_per_atom": 1, "magnetic_order": "none"}, "notes_on_the_results": {"notes": ["ε∞ is 3.36 and ε₀ is 11.4, and 1/ε∞ − 1/ε₀, as a mean over directions, is 0.209. The longitudinal polar modes that screen most lie between 15 and 139 meV. One mean stands for them only roughly.", "Electrons, at a point near k = (0.7, 0, 0.35): the conductivity mass is 1.2, and α uses ⟨√m⟩² = 1.5. Summed over the polar modes, α is 5.56, and with a mean phonon of 34 meV the length √(ħ/2mω) is 8.8 Å. The polaron is bound by 206 meV, and its mass is 18. With the band's anisotropy, the coupling is taken to add to the polaron's mass as α = 7.10 would in a round band. By direction and band, the masses run from about 0.55 to 4.2 or more, so one mass stands for them only roughly. The polaron's binding and mass are unsure, since so strongly coupled a carrier may well trap itself and hop, which a large polaron's model doesn't describe. None of these numbers for the electrons counts as a value, since in r²SCAN+rVV10 another valley at a point near k = (0.45, 0.39, −0.4), or a flat stretch of the band, lies within 0.05 eV of their edge, and the model leaves that out.", "Holes, at a point near k = (0.08, 0, −0.42): the conductivity mass is 2.2, and α uses ⟨√m⟩² = 2.8. Summed over the polar modes, α is 7.72, and with a mean phonon of 33 meV the length √(ħ/2mω) is 6.4 Å. The polaron is bound by 309 meV, and its mass is 220. With the band's anisotropy, the coupling is taken to add to the polaron's mass as α = 9.76 would in a round band. By direction and band, the masses run from about 1.1 to 5.9 or more, so one mass stands for them only roughly. The polaron's binding and mass are unsure, since so strongly coupled a carrier may well trap itself and hop, which a large polaron's model doesn't describe. None of these numbers for the holes counts as a value, since in r²SCAN+rVV10 another valley at a point near k = (0, 0.49, 0), or a flat stretch of the band, lies within 0.05 eV of their edge, and the model leaves that out."]}, "run_times": {"this_property": ["r²SCAN+rVV10 finite-difference Γ-point phonons with their ground state (14 atoms, 60 k-points): 93 s on 16 vCPUs (AMD EPYC).", "r²SCAN DFPT permittivity and Born charges with their ground state (14 atoms, 60 k-points, further k-points of its own for the field's response): 12 s on 16 vCPUs (AMD EPYC).", "r²SCAN+rVV10 single point with band energies, 2 runs (14 atoms, 60 k-points): 15 s (bands at 197 k-points) and 17 s (bands at 196 k-points) on 16 vCPUs (AMD EPYC).", "r²SCAN+rVV10 single point with band energies, 6 runs (14 atoms, 60 k-points): from 9 s (bands at 1 k-point) to 17 s (bands at 30 k-points) on 4 vCPUs, summing to 80 s.", "Together these used 42 vCPU-minutes."]}}